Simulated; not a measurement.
{"formula": "Mg6CdZnO8", "space_group": "P4/mmm", "property": "point defect", "of": {"defect": "Mg vacancy", "site": ["Mg", "1a", 0, 0, 0]}, "method": {"name": "r²SCAN supercell at one k-point, searched from several starting structures in PBEsol, corrected for its size, and set against HSE06's band edges", "program": "VASP 6.6.1, with our DFT code for the band edges and the permittivity, and pydefect 0.10.1 for the correction"}, "notes": ["At a charge of 0 or above, the vacancy's holes can bond the anions around it in many ways. So further starting structures brought those anions together, or moved one towards the empty site. The most promising new structures, if any, were also relaxed in r²SCAN, and count where it finds them clearly lower. A still lower one isn't ruled out.", "The remaining notes are on the crystal's structure and ground state.", "The gap of an oxide of Zn, Cd, In or tetravalent Sn in r²SCAN is often half the real one."], "caution": "Some of these results are doubtful; see the notes after them.", "values": {"host_band_gap_eV": 2.96, "stable_charges": [0, -1, -2], "transition_levels": [{"charges": "0/-1", "above_valence_band_eV": 0.04, "below_conduction_band_eV": 2.92, "kind": "shallow acceptor"}, {"charges": "-1/-2", "above_valence_band_eV": 0.17, "below_conduction_band_eV": 2.79, "kind": "shallow acceptor"}], "formation_energy_with_fermi_level_at_valence_band_top_eV": {"0": 2.02, "-1": 2.06, "-2": 2.23}, "formation_energy_with_fermi_level_in_mid_gap_eV": -0.73, "growth_for_these_energies": {"favours_the_defect": "most", "chemical_potentials_from_elements_at_0_K_eV": {"Mg": -4.85}, "in_equilibrium_with": ["the phases into which the crystal would decompose, in its place", "O₂ gas at 1000 K and 1 bar", "solid MgO from the Materials Project"]}, "opposite_growth": {"chemical_potentials_from_elements_at_0_K_eV": {"Mg": -3.43}, "in_equilibrium_with": ["the phases into which the crystal would decompose, in its place", "elemental Cd", "solid CdO from the Materials Project", "solid MgO from the Materials Project"], "adds_to_formation_energy_eV": 1.41}}, "structure": {"cell": {"a": 4.32, "c": 8.57}, "sites": [["Mg", "1a", 0, 0, 0], ["Mg", "1b", 0, 0, 0.5], ["Mg", "4i", 0, 0.5, 0.2565], ["Cd", "1c", 0.5, 0.5, 0], ["Zn", "1d", 0.5, 0.5, 0.5], ["O", "2e", 0, 0.5, 0.5], ["O", "2f", 0, 0.5, 0], ["O", "2g", 0, 0, 0.25], ["O", "2h", 0.5, 0.5, 0.2651]], "relaxed_in": "r²SCAN", "starting_structure": "a calculated one from the Materials Project"}, "ground_state": {"method": "r²SCAN", "program": "our DFT code", "energy_above_hull_meV_per_atom": 79, "magnetic_order": "none"}, "notes_on_the_results": {"notes": ["Charges from +2 to −2 were calculated, in a supercell of 80 atoms whose images lie 9.6 Å apart. There, at one mean-value k-point, away from Γ, VASP relaxed 25 defect structures with PBEsol, and then, with r²SCAN, the best at each charge that the defect held. A relaxation stops, often at its first step in the second functional, once it is predicted to gain under 4 meV more in the first or 8 meV in the second, and that gain is counted. One that runs out of steps may have up to 50 meV left. The size correction (after Kumagai and Oba) uses a static permittivity of 12.9 to 15.3 by axis. Of three sites it is on the one that is lowest at a charge of −2, by 0.06 and 0.18 eV in PBEsol. Its other charges were started only there, and on another site its levels may differ.", "Aligned by the mean electrostatic potential, HSE06's valence-band top lies 0.78 eV below r²SCAN's, and its conduction-band bottom 0.14 eV above r²SCAN's, whose gap is 2.04 eV with the supercell's settings. Unless it is said below, a deep level stays put while those edges move, so its depth changes by that edge's shift.", "The level (0/−1) is shallow: no deeper state of its hole was found by a search that began in PBEsol, and a hydrogen-like model with a calculated band mass of 0.66 free-electron masses binds it by roughly 0.043 eV. The level (−1/−2) is shallow: no deeper state of its hole was found by a search that began in PBEsol, and a hydrogen-like model with a calculated band mass of 0.66 free-electron masses binds it by roughly 0.17 eV.", "At a charge of −2, its 6 nearest O (at first 2.15 Å away) move about 0.2 Å outwards.", "These energies put the crystal 79 meV per atom above its competing phases of other formulas, so it is taken as level with them, which narrows the chemical potentials' range or fixes them.", "With the Fermi level at the valence-band top, the formation energy is 5.70 eV at a charge of +2 and 4.58 eV at +1. By these runs those charges are never stable, and in a larger cell the defect may not keep them.", "O₂ is taken as no richer than at 1000 K and 1 bar, and all else is at 0 K. With the Fermi level less than 1.85 eV below the conduction-band bottom its energy is below zero, so it would form until it had pushed the Fermi level back. No growth is in equilibrium with so unstable a crystal. Its own atoms' chemical potentials are on average 0.08 eV higher than those that are used, and one element's may be many times that, which would shift the formation energies, but not the levels.", "HSE06 often makes so wide a gap too narrow, by a few tenths of an eV or, in the widest, by over 2 eV, so levels may lie further from one edge or both than is given, and one just inside the true gap may be missed. The edges' error also passes into the formation energies of charged states, and of those with a shallow or localised carrier.", "Another form of this crystal is 1 meV per atom lower, so this one may be unstable to a distortion that this supercell can't hold."], "on_the_method": {"known_error": "This sort of defect wasn't checked systematically, but donors' levels deeper than 0.1 eV were 0.4 eV from measured ones on average, and anion vacancies' 0.6 eV; formation energies were 0.5 eV off for Schottky and Frenkel pairs, nearly all in halides, and a like calculation of neutral oxygen vacancies was 0.8 eV off."}}, "run_times": {"this_property": ["Our DFT code, r²SCAN single point (16 atoms, 64 k-points): 8 s on 4 vCPUs (Intel Xeon).", "Our DFT code, HSE06 single point (16 atoms, 64 k-points): 21 s on 16 vCPUs (Intel Xeon).", "Our DFT code, r²SCAN single point with band energies (16 atoms, 128 k-points, bands at 4 k-points): 10 s on 4 vCPUs (Intel Xeon).", "Our DFT code, r²SCAN DFPT Γ-point phonons, permittivity and Born charges with their ground state (16 atoms, 64 k-points, further k-points of its own for the field's response): 37 s on 16 vCPUs (AMD EPYC).", "pydefect, finite-size charge corrections, 24 runs: 1 to 4 s each on 4 vCPUs (AMD EPYC), summing to 53 s.", "Its runs, timed or not, include those on the perfect crystal, and any on an element, but not those behind its hull of competing phases."]}}